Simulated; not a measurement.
{"formula": "CoSe2", "space_group": "Pnnm", "property": "surface energy and work function", "of": {"face": "(1 1 0)", "terminations": ["Se, with Se at 0.60 Å beneath it as cut", "Se, with 2 Co at 0.63 Å beneath it as cut"]}, "method": {"name": "r²SCAN on a slab", "program": "dft", "known_error": "In our r²SCAN tests on four faces of Fe and Ni, work functions were 0.25 to 1.0 eV too low, and Fe's mean surface energy matched measurement; other magnets' are untested."}, "notes": ["Those differ slightly, which adds to the error of any difference between the runs, and can by itself fail a check.", "The slab was started in the crystal's magnetic order, and no other was tried at the face.", "The surface stress is rough: in our test on one face of a metal, it went from 0.8 to 1.9 N/m with the mesh and the thickness.", "The moments are sizes, for each element's outermost atoms, however deep those lie. Each is within a sphere whose radius is about 0.4 of its atom's shortest bond, so a change in that bond at the face changes the value by that alone.", "The cut breaks 10.8 Co–Se (2.42 to 2.44 Å) and 3.6 Se–Se (2.48 Å) bonds per nm², for the two new faces together.", "The slab's two sides differ, so its energy and stress are their means, and any pair of numbers is in the order of the terminations.", "The slab is bare and stoichiometric. A learned potential (PET-OMat) chose its cut and starting positions, from which r²SCAN relaxed it, with its middle held. A reconstruction may have been missed, and no other thickness was tried.", "The remaining notes are on the crystal's structure and ground state.", "Without a U, r²SCAN can turn an insulating sulfide or selenide with moments into a metal, as r²SCAN did GaV₄S₈ in our tests, though most such metals had no gap in HSE06 either.", "r²SCAN can give a metal moments that are too large, or that the real one lacks, and can choose the wrong order."], "values": {"mean_surface_energy_J_per_m2": 0.61, "work_function_eV": [5.34, 5.0], "mean_tensile_surface_stress_averaged_over_directions_N_per_m": 2.6, "outer_atoms_move_out_from_slab_middle_A": [{"Se": -0.19}, {"Se": 0.04}], "moment_within_spheres_of_topmost_atoms_μB": [{"Co": 0.37}, {"Co": {"least": 1.02, "greatest": 1.54}}], "their_moment_within_spheres_in_the_crystal_μB": [{"Co": 1.12}, {"Co": 1.12}]}, "structure": {"cell": {"a": 4.859, "b": 5.875, "c": 3.659}, "sites": [["Co", "2a", 0, 0, 0], ["Se", "4g", 0.2055, 0.3749, 0]], "relaxed_in": "r²SCAN", "starting_structure": "a calculated one from the Materials Project", "slab": {"atoms": 18, "thickness_A": 11.2, "surface_cell": {"a": 3.66, "b": 7.62, "gamma": 90.0}}}, "ground_state": {"method": "r²SCAN", "program": "dft", "energy_above_hull_meV_per_atom": 0, "magnetic_order": "ferromagnetic"}, "notes_on_the_results": {"notes": ["Another cut of this face gives 0.64 J/m², as the mean of its two sides.", "Another cut of this face gives 0.71 J/m²."]}, "run_times": {"this_property": ["The learned potential PET-OMat, first guess at the structure, which DFT may not use (6 atoms): 8 s on 4 vCPUs (AMD EPYC).", "The learned potential PET-OMat, screening and relaxations of candidate slabs, 3 runs (at most 96 atoms): from 18 s (1 face) to 2.9 min (13 faces) on 16 vCPUs, summing to 3.7 min.", "r²SCAN relaxation in a fixed cell, 6 runs (spin-polarised, cell with vacuum): from 39 s (18 atoms, 50 k-points, 5 steps) to 5.3 min (60 atoms, 20 k-points, 6 steps) on 16 vCPUs (AMD EPYC), summing to 12 min.", "r²SCAN single point, 8 runs (spin-polarised): from 21 s (6 atoms, 2,160 k-points) to 3.5 min (60 atoms, 40 k-points, cell with vacuum) on 16 vCPUs (AMD EPYC), summing to 10 min.", "r²SCAN single point (36 atoms, 64 k-points, spin-polarised, cell with vacuum): 22 min on 16 vCPUs (AMD EPYC).", "Together these used 13 vCPU-hours.", "These runs were for 5 cuts of its faces together."]}}